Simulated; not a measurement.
{"formula": "Rb2YbP2O7", "space_group": "C2/c", "property": "plasma frequency and Fermi velocity", "method": {"name": "r²SCAN", "program": "The DFT code and BoltzTraP2 26.3.1", "known_error": "In our tests on 28 metals, its plasma frequencies missed the measured ones by 13% in the median and were mostly too high, most of all in the magnets Fe and FeSn, at 1.7 and 2.6 times the measured."}, "notes": ["BoltzTraP2 interpolated the bands from 1214 irreducible k-points. The sums over the Fermi surface are at 300 K, without spin–orbit coupling. The plasma frequency is Drude's, unscreened. All electrons are taken to have one mean free path λ, which isn't calculated. Correlations that make electrons heavier are left out.", "The remaining notes are on the crystal's structure and ground state.", "r²SCAN binds trivalent Yb too weakly, by about 0.6 eV for each Yb atom beyond its usual error, and divalent YbCl₂ by 0.4, in our tests against measurement."], "caution": "Some of these results are doubtful; see the notes after them.", "structure": {"cell": {"a": 10.121, "b": 5.779, "c": 13.158, "beta": 106.59}, "sites": [["Rb", "8f", 0.1475, 0.2202, 0.6673], ["Yb", "4c", 0.25, 0.25, 0], ["P", "8f", 0.0318, 0.2727, 0.369], ["O", "4e", 0, 0.1612, 0.25], ["O", "8f", 0.106, 0.5016, 0.3686], ["O", "8f", 0.1101, 0.3016, 0.1142], ["O", "8f", 0.1188, 0.0853, 0.4366]], "relaxed_in": "r²SCAN", "starting_structure": "a guess, made by putting other elements into another crystal's structure, and relaxing or resizing it with learned potentials"}, "values": {"plasma_frequency_eV": 0.63, "rms_fermi_velocity_1e5_m_per_s": 1.52, "resistivity_times_mean_free_path_1e-16_ohm_m2": 447, "lowest_plasma_frequency_eV": 0.62, "highest_plasma_frequency_eV": 0.64, "resistivity_times_mean_free_path_along_best_axis_1e-16_ohm_m2": 430, "resistivity_times_mean_free_path_along_worst_axis_1e-16_ohm_m2": 456}, "ground_state": {"method": "r²SCAN", "program": "dft", "energy_above_hull_meV_per_atom": 32, "magnetic_order": "none"}, "notes_on_the_results": {"notes": ["The plasma frequency is 0.64 eV at 7° from [101] and 0.62 across that direction, with a root mean square of 0.63. On their own k-mesh, these sums have 0.10 states per eV and atom at the Fermi level.", "The resistivity times λ is 430 × 10⁻¹⁶ Ω m² normal to the bc plane, 455 along c and 456 along b, with a harmonic mean of 447.", "r²SCAN puts ytterbium's filled 4f states too high, so the real crystal may be a semiconductor, with no Fermi surface.", "In this method it has few carriers, whose number rests on a slight overlap of the bands, so these figures are only rough.", "The remaining notes are on the crystal's structure and ground state.", "r²SCAN puts ytterbium's filled 4f states too high, which often closes a gap. In that functional the crystal's electrons nearly fill whole bands, so the real one may well be a semiconductor.", "Spin–orbit coupling takes the ground state's density of states at the Fermi level from 0.13 to 0.00 per eV per atom."]}, "run_times": {"this_property": ["r²SCAN single point with band energies, 7 runs (24 atoms, 144 k-points): from 13 s (bands at 57 k-points) to 65 s (bands at 1,214 k-points) on 16 vCPUs, summing to 4.7 min.", "BoltzTraP2, band interpolation and Boltzmann transport, 4 runs (24 atoms): from 5 s (15 bands, 57 irreducible k-points) to 9 s (16 bands, 1,214 irreducible k-points) on 4 vCPUs (AMD EPYC), summing to 25 s.", "Together these used 77 vCPU-minutes."]}}